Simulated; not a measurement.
{"formula": "Ca4P2O", "space_group": "I4/mmm", "property": "electric field gradients and quadrupole couplings", "method": {"name": "r²SCAN", "program": "dft", "known_error": "In our tests on 74 crystals, 83 quadrupole couplings of various elements lay typically 10% from the measured ones, and within 25% four times in five, though small ones can be far off."}, "notes": ["The gradients are for atoms at rest. Vzz is the tensor's principal value of largest size. A coupling is the size of eQVzz/h, for the isotope's tabulated quadrupole moment Q (Stone, IAEA, INDC(NDS)-0833, 2021). A site's number counts its element's sites in the structure's order.", "The remaining notes are on the crystal's structure and ground state.", "The gap in r²SCAN is typically 20 to 30% too narrow, by our tests."], "values": {"sites": {"Ca1": {"Vzz_1e21_V_per_m2": -6.46, "asymmetry": 0.02, "isotope": "43Ca", "quadrupole_coupling_size_MHz": 6.37, "highest_NQR_line_MHz": 1.37}, "Ca2": {"Vzz_1e21_V_per_m2": -2.31, "asymmetry": 0.0, "isotope": "43Ca", "quadrupole_coupling_size_MHz": 2.28, "highest_NQR_line_MHz": 0.489}, "P": {"Vzz_1e21_V_per_m2": -2.19, "asymmetry": 0.0}, "O": {"Vzz_1e21_V_per_m2": 4.01, "asymmetry": 0.0, "Vzz_axis": "along c", "isotope": "17O", "quadrupole_coupling_size_MHz": 2.48, "highest_NQR_line_MHz": 0.745}}}, "structure": {"cell": {"a": 4.486, "c": 15.042}, "sites": [["Ca", "4c", 0, 0.5, 0], ["Ca", "4e", 0, 0, 0.1732], ["P", "4e", 0, 0, 0.3639], ["O", "2a", 0, 0, 0]], "relaxed_in": "r²SCAN", "starting_structure": "a calculated one from the Materials Project"}, "ground_state": {"method": "r²SCAN", "program": "dft", "energy_above_hull_meV_per_atom": 0, "magnetic_order": "none"}, "notes_on_the_results": {"notes": ["By Löwdin's projections, O's p orbital along the axis of Vzz holds 1.65 electrons, and the two across it 1.70 each on average. These counts move charge from anions to cations, so they compare only between sites with like neighbours, and to about 0.03 electron. So small an imbalance says little about the gradient."]}, "run_times": {"this_property": ["r²SCAN single point with electric field gradients (7 atoms, 243 k-points): 3 s on 4 vCPUs (AMD EPYC).", "r²SCAN single point (7 atoms, 243 k-points): 4 s on 4 vCPUs (AMD EPYC).", "Together these used 28 vCPU-seconds."]}}